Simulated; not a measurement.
{"material": "amorphous SiO₂/largely crystalline HfO₂ with an oxide layer of 50% Ge and 50% Zr", "family": "dipole layers between amorphous silica and largely crystalline hafnia", "design": {"dopant": "Ge", "codopant": "Zr", "share": 50}, "added_cations_1e14_per_cm2": {"Ge": 3.63, "Zr": 3.63}, "method": "Learned potentials made this structure. NEP89 quenched the two films, and PET-MAD relaxed them, and then, with every mass set to 25 u, melted the middle of the stack at 5000 K, held it at 3200 K for 4.5 ps, cooled it to 1400 K in 9 ps and then to 100 K, and relaxed it. r²SCAN at 500 eV (PAW, Γ point, dipole correction) then relaxed it for up to 12 steps, towards 0.12 eV/Å. Atoms tagged 0 stayed where the potentials put them, and those tagged 2 moved as one body. The undoped stacks' and crystalline oxides' values were calculated beforehand in the DFT code, with the same PAW files. A threshold shift is the vacuum step of a blank, which is the same stack with a layer of HfO₂, less this stack's.", "check_against_measurements": "This method missed its check: for six elements, differences between mean shifts were 0.32 V off, where 0.25 was allowed and predicting no change gives 0.44. That supports a large change's direction, and not its size. The other quantities are unchecked. No measured shift was compared for Ge. No measured shift was compared for Zr.", "limits": "There is no silicon channel, gate metal or fixed charge, and the layer was put at the interface by hand. The potentials have no explicit long-range electrostatics. PET-MAD's energies favour large dipoles more than r²SCAN's do, so it probably exaggerates differences between layers. The slab's free faces can set its gap. The melt's height is fixed by an assumed volume for each oxide, which the added thickness mostly repeats.", "note": "This is one small glass. Its step scatters from glass to glass by 0.6 to 1.2 V, depending on the layer, so only the mean of many is a prediction. A state's shares are as the DFT code divides it among the atoms, and another division would give other shares.", "zero_of_the_shifts": "The blank only adds HfO₂ to HfO₂, which should shift nothing, yet its vacuum step lies 0.26 ± 0.05 V from that of the stack with no layer, for an unknown cause. So the zero of these shifts is unsure by about that much, and those from the blank were mostly more negative than the measured ones. This layer's mean shift is negative from the blank and positive from the stack with no layer, so the calculation doesn't show which way it moves a threshold.", "threshold_shift_of_all_cells_V": {"mean": -0.046, "standard_error": 0.062, "cells": 127, "mean_from_the_stack_with_no_layer": 0.218}, "r2SCAN": {"vacuum_step_hafnia_less_silica_eV": -0.977, "slab_gap_eV": 3.896, "highest_filled_state_shares": {"O": 0.96, "Si": 0.0, "Hf": 0.04, "Zr": 0.0, "Ge": 0.0}, "lowest_empty_state_shares": {"O": 0.55, "Si": 0.02, "Hf": 0.18, "Zr": 0.07, "Ge": 0.18}, "threshold_shift_V": -0.485, "largest_force_left_eV_per_angstrom": 0.113, "dopants": {"Ge": {"effective_coordination_number": 3.96, "oxygen_bond_angstrom": 1.759, "share_of_its_oxygens_on_Si": 0.27, "share_of_its_oxygens_on_Hf": 0.53}, "Zr": {"effective_coordination_number": 5.26, "oxygen_bond_angstrom": 2.078, "share_of_its_oxygens_on_Si": 0.38, "share_of_its_oxygens_on_Hf": 0.44}}, "Si_O_Si_bridges": 42, "oxygens_on_one_Si": 12, "O_O_bonds": 0}, "structure_from_the_learned_potentials": {"cell_angstrom": [10.5, 10.5, 29.0], "elements": "O Si O O O O O O O O O O O Si Si Si O O Si Si O O O O Si Si O Si Si O Si O Si O O O O Si O Si Si O O O Si O O O O O Si O O O O O O O Si O Si O Si O O Si Si Si Si O O O Hf O O Hf Hf O O O O O O O O O O O O Hf O O O Hf O Hf O O O O O O Hf O Hf O O Hf Hf Hf O O Hf O O O Hf Hf O O O O Hf O Hf Hf O Hf O Hf O Hf O O Hf Hf O O O Hf O O O Hf O O O O O O O Zr O O Zr Zr O O O Ge Ge Ge O Ge O O O Zr", "tags": "011001110001000011001101111100011001001110000010100101100001111000110011111211222221112122211112112122211122112122221122112121221122211222111212111111111111111111111111", "positions_angstrom": [[9.02, 7.674, 5.976], [8.832, 8.523, 11.89], [3.404, 7.094, 10.755], [6.569, 7.898, 8.585], [5.704, 0.952, 7.627], [1.942, 9.074, 12.379], [7.595, 9.425, 12.478], [2.778, 1.576, 9.767], [7.184, 9.766, 6.038], [5.627, 4.313, 5.41], [6.888, 3.154, 7.294], [1.168, 2.888, 11.322], [9.786, 10.264, 5.935], [10.114, 6.482, 6.314], [3.222, 9.884, 6.256], [6.782, 3.162, 5.666], [9.197, 7.399, 12.982], [3.706, 5.881, 14.712], [4.653, 4.762, 6.675], [9.652, 3.538, 5.95], [5.737, 6.245, 10.35], [0.886, 7.436, 10.543], [3.261, 10.345, 7.808], [5.868, 2.708, 9.658], [4.907, 7.242, 11.336], [2.137, 6.651, 9.835], [1.721, 9.755, 9.894], [2.287, 6.374, 15.306], [9.175, 4.836, 8.572], [6.327, 1.685, 5.175], [5.993, 0.391, 6.103], [7.117, 10.111, 9.944], [1.027, 8.956, 11.068], [0.166, 2.249, 5.809], [3.303, 5.57, 6.251], [0.385, 5.154, 12.255], [5.41, 5.811, 7.641], [2.508, 6.942, 6.668], [5.284, 8.836, 11.296], [2.249, 10.314, 13.352], [7.733, 8.8, 9.232], [2.224, 7.022, 8.26], [3.272, 8.268, 6.175], [9.987, 6.098, 7.906], [8.67, 9.215, 6.466], [1.891, 0.118, 5.634], [8.369, 7.908, 10.457], [4.352, 3.371, 7.512], [9.424, 5.143, 14.57], [10.084, 5.055, 5.503], [0.534, 0.724, 6.338], [9.812, 4.347, 9.979], [1.067, 7.062, 5.956], [10.074, 9.506, 11.541], [3.825, 3.235, 11.599], [8.748, 9.251, 8.088], [8.274, 3.358, 5.094], [9.363, 3.619, 7.533], [5.638, 2.512, 8.1], [2.752, 1.037, 12.435], [6.439, 9.973, 11.408], [7.139, 4.378, 12.176], [0.648, 4.363, 10.882], [4.597, 10.316, 5.535], [0.81, 0.624, 7.967], [6.348, 6.304, 8.841], [2.643, 2.197, 11.277], [5.194, 6.478, 14.469], [2.168, 0.381, 8.857], [7.698, 5.417, 8.836], [6.194, 0.96, 11.941], [1.832, 5.076, 10.018], [1.74, 9.492, 16.235], [7.017, 8.628, 20.264], [6.072, 4.113, 17.824], [1.917, 0.794, 23.473], [1.642, 10.125, 19.873], [2.388, 6.057, 19.12], [3.666, 7.193, 23.905], [3.666, 10.0, 23.846], [7.165, 10.002, 23.853], [7.168, 1.943, 23.904], [3.666, 4.75, 23.851], [5.338, 10.406, 14.147], [7.362, 6.043, 19.311], [5.044, 6.306, 18.357], [8.906, 4.797, 21.897], [0.101, 8.795, 20.288], [8.915, 7.518, 22.09], [8.916, 0.796, 23.476], [5.415, 10.045, 21.892], [5.439, 1.534, 17.781], [1.978, 9.12, 18.183], [5.468, 9.997, 19.746], [8.858, 9.965, 18.61], [1.917, 6.045, 23.478], [1.232, 7.012, 14.208], [8.031, 7.766, 17.43], [8.905, 10.046, 21.891], [0.284, 4.29, 18.193], [7.164, 4.753, 23.859], [5.415, 4.797, 21.896], [5.418, 0.795, 23.477], [8.402, 2.341, 18.344], [5.598, 4.773, 19.788], [3.701, 8.64, 20.246], [3.666, 1.941, 23.903], [0.167, 3.381, 22.378], [8.83, 1.087, 19.893], [1.892, 4.22, 19.531], [1.914, 4.792, 21.895], [8.508, 4.926, 17.202], [3.668, 8.631, 22.374], [1.917, 2.266, 22.086], [5.416, 7.518, 22.092], [1.914, 10.041, 21.89], [3.444, 7.577, 18.53], [9.043, 4.631, 19.42], [0.164, 10.0, 23.843], [0.167, 7.193, 23.903], [3.568, 0.653, 19.508], [10.396, 9.026, 16.22], [0.167, 8.63, 22.373], [0.954, 0.368, 14.23], [7.166, 3.386, 22.38], [8.79, 7.945, 19.529], [7.168, 7.194, 23.906], [3.667, 3.382, 22.377], [0.066, 3.547, 20.376], [10.298, 4.249, 16.35], [0.168, 1.942, 23.902], [8.915, 6.047, 23.481], [5.419, 2.268, 22.091], [9.896, 6.349, 19.582], [6.836, 6.1, 17.275], [5.417, 6.046, 23.481], [8.916, 2.27, 22.089], [0.165, 4.751, 23.848], [6.892, 0.804, 20.012], [8.572, 9.552, 16.709], [3.85, 3.79, 20.214], [1.916, 7.515, 22.088], [0.357, 1.006, 19.648], [7.166, 8.635, 22.377], [8.839, 2.286, 13.489], [6.037, 2.717, 13.722], [2.662, 7.599, 16.37], [8.839, 0.132, 14.891], [0.036, 2.377, 15.78], [4.977, 9.078, 17.959], [1.499, 5.144, 15.92], [7.57, 4.029, 14.012], [3.011, 9.558, 14.581], [2.622, 2.964, 18.041], [6.945, 0.947, 14.257], [5.787, 2.97, 11.622], [3.221, 0.485, 16.668], [6.775, 10.34, 16.186], [5.23, 6.779, 12.87], [10.348, 6.198, 13.503], [6.864, 2.582, 17.462], [3.652, 1.604, 18.008], [7.201, 3.661, 20.282], [9.993, 1.387, 14.48], [6.382, 5.467, 15.04], [7.388, 2.526, 15.788], [5.487, 7.7, 15.504], [4.897, 9.628, 15.905]]}, "structure_after_r2SCAN": {"cell_angstrom": [10.5, 10.5, 29.0], "elements": "O Si O O O O O O O O O O O Si Si Si O O Si Si O O O O Si Si O Si Si O Si O Si O O O O Si O Si Si O O O Si O O O O O Si O O O O O O O Si O Si O Si O O Si Si Si Si O O O Hf O O Hf Hf O O O O O O O O O O O O Hf O O O Hf O Hf O O O O O O Hf O Hf O O Hf Hf Hf O O Hf O O O Hf Hf O O O O Hf O Hf Hf O Hf O Hf O Hf O O Hf Hf O O O Hf O O O Hf O O O O O O O Zr O O Zr Zr O O O Ge Ge Ge O Ge O O O Zr", "tags": "011001110001000011001101111100011001001110000010100101100001111000110011111211222221112122211112112122211122112122221122112121221122211222111212111111111111111111111111", "positions_angstrom": [[9.02, 7.674, 5.976], [8.749, 8.514, 11.866], [3.325, 7.107, 10.728], [6.569, 7.898, 8.585], [5.704, 0.952, 7.627], [1.802, 9.032, 12.367], [7.494, 9.384, 12.451], [2.758, 1.55, 9.799], [7.184, 9.766, 6.038], [5.627, 4.313, 5.41], [6.888, 3.154, 7.294], [1.073, 2.855, 11.286], [9.786, 10.264, 5.935], [10.114, 6.482, 6.314], [3.222, 9.884, 6.256], [6.782, 3.162, 5.666], [9.074, 7.368, 12.936], [3.456, 5.825, 14.633], [4.653, 4.762, 6.675], [9.652, 3.538, 5.95], [5.682, 6.249, 10.326], [0.796, 7.431, 10.485], [3.261, 10.345, 7.808], [5.837, 2.695, 9.661], [4.825, 7.243, 11.294], [2.067, 6.645, 9.824], [1.684, 9.744, 9.876], [2.035, 6.218, 15.284], [9.175, 4.836, 8.572], [6.327, 1.685, 5.175], [5.993, 0.391, 6.103], [7.086, 10.125, 9.934], [0.937, 8.947, 11.023], [0.166, 2.249, 5.809], [3.303, 5.57, 6.251], [0.319, 5.096, 12.295], [5.41, 5.811, 7.641], [2.508, 6.942, 6.668], [5.215, 8.832, 11.25], [2.002, 10.268, 13.38], [7.715, 8.815, 9.223], [2.224, 7.022, 8.26], [3.272, 8.268, 6.175], [9.987, 6.098, 7.906], [8.67, 9.215, 6.466], [1.891, 0.118, 5.634], [8.322, 7.894, 10.429], [4.352, 3.371, 7.512], [9.177, 5.12, 14.55], [10.084, 5.055, 5.503], [0.534, 0.724, 6.338], [9.761, 4.349, 9.991], [1.067, 7.062, 5.956], [9.979, 9.504, 11.488], [3.716, 3.182, 11.631], [8.748, 9.251, 8.088], [8.274, 3.358, 5.094], [9.363, 3.619, 7.533], [5.638, 2.512, 8.1], [2.532, 1.001, 12.48], [6.37, 9.966, 11.378], [6.99, 4.406, 12.22], [0.591, 4.349, 10.896], [4.597, 10.316, 5.535], [0.81, 0.624, 7.967], [6.348, 6.304, 8.841], [2.534, 2.146, 11.314], [4.904, 6.539, 14.425], [2.168, 0.381, 8.857], [7.698, 5.417, 8.836], [6.061, 0.916, 11.978], [1.771, 5.072, 10.038], [1.335, 9.238, 16.194], [6.507, 8.468, 20.237], [5.617, 3.943, 17.818], [1.383, 0.633, 23.444], [1.134, 9.934, 19.832], [1.987, 5.898, 19.152], [3.132, 7.032, 23.875], [3.132, 9.839, 23.816], [6.631, 9.841, 23.824], [6.634, 1.782, 23.874], [3.133, 4.589, 23.821], [4.844, 10.759, 14.301], [6.913, 5.881, 19.294], [4.614, 6.162, 18.317], [8.373, 4.636, 21.868], [-0.416, 8.647, 20.264], [8.381, 7.357, 22.06], [8.382, 0.635, 23.446], [4.881, 9.884, 21.862], [4.9, 1.364, 17.529], [1.49, 8.911, 18.152], [4.961, 9.83, 19.74], [8.401, 9.788, 18.572], [1.383, 5.884, 23.448], [0.996, 6.96, 14.244], [7.608, 7.588, 17.404], [8.372, 9.884, 21.862], [-0.135, 4.245, 18.188], [6.63, 4.592, 23.829], [4.882, 4.636, 21.867], [4.884, 0.634, 23.447], [7.923, 2.196, 18.35], [5.081, 4.62, 19.758], [3.184, 8.489, 20.222], [3.132, 1.78, 23.874], [-0.367, 3.22, 22.348], [8.345, 0.897, 19.868], [1.406, 4.082, 19.553], [1.38, 4.631, 21.865], [8.099, 4.773, 17.123], [3.134, 8.469, 22.345], [1.383, 2.105, 22.056], [4.883, 7.357, 22.062], [1.38, 9.88, 21.861], [3.005, 7.414, 18.499], [8.565, 4.468, 19.398], [-0.37, 9.839, 23.813], [-0.367, 7.032, 23.874], [3.085, 0.521, 19.483], [9.992, 8.776, 16.137], [-0.367, 8.469, 22.344], [0.634, 0.284, 14.174], [6.633, 3.225, 22.351], [8.286, 7.755, 19.51], [6.634, 7.033, 23.876], [3.133, 3.22, 22.348], [-0.459, 3.359, 20.335], [9.988, 4.17, 16.335], [-0.366, 1.78, 23.873], [8.381, 5.886, 23.451], [4.885, 2.107, 22.062], [9.422, 6.184, 19.609], [6.435, 5.924, 17.266], [4.884, 5.885, 23.452], [8.383, 2.108, 22.06], [-0.369, 4.59, 23.819], [6.376, 0.658, 19.894], [8.195, 9.364, 16.675], [3.354, 3.604, 20.196], [1.382, 7.354, 22.058], [-0.13, 0.831, 19.589], [6.632, 8.474, 22.348], [8.544, 2.273, 13.548], [5.797, 2.761, 13.684], [2.328, 7.394, 16.4], [8.533, 0.091, 14.933], [-0.284, 2.298, 15.805], [4.503, 8.96, 17.949], [1.235, 4.963, 15.839], [7.295, 4.048, 14.071], [2.693, 9.453, 14.615], [2.122, 2.846, 18.028], [6.631, 0.96, 14.315], [5.676, 2.963, 11.624], [2.664, 0.337, 16.69], [6.465, 10.221, 16.151], [5.057, 6.754, 12.823], [10.154, 6.132, 13.489], [6.389, 2.405, 17.456], [3.128, 1.474, 17.987], [6.67, 3.517, 20.259], [9.697, 1.314, 14.489], [6.083, 5.539, 15.057], [6.964, 2.453, 15.802], [5.064, 7.84, 15.354], [4.498, 9.741, 15.96]]}, "run_times": ["melt and quench of 2 cells with the learned potential PET-MAD, 64 runs (168 atoms): 2,109 to 6,136 s each on 4 vCPUs (AMD EPYC, Intel Xeon).", "r²SCAN relaxation, 128 runs (168 atoms): 109 to 1,569 s each on 16 vCPUs (AMD EPYC, Intel Xeon).", "HSE06 single point, 4 runs (168 atoms): 424 to 1,477 s each on 16 vCPUs (AMD EPYC, Intel Xeon)."]}